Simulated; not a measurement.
{"material": "amorphous SiO₂/largely crystalline HfO₂ with an oxide layer of 50% B and 50% Ra", "family": "dipole layers between amorphous silica and largely crystalline hafnia", "design": {"dopant": "Ra", "codopant": "B", "share": 50}, "added_cations_1e14_per_cm2": {"B": 3.63, "Ra": 3.63}, "method": "Learned potentials made this structure. NEP89 quenched the two films, and PET-MAD relaxed them, and then, with every mass set to 25 u, melted the middle of the stack at 5000 K, held it at 3200 K for 4.5 ps, cooled it to 1400 K in 9 ps and then to 100 K, and relaxed it. r²SCAN at 500 eV (PAW, Γ point, dipole correction) then relaxed it for up to 12 steps, towards 0.12 eV/Å. Atoms tagged 0 stayed where the potentials put them, and those tagged 2 moved as one body. The undoped stacks' and crystalline oxides' values were calculated beforehand in the DFT code, with the same PAW files. A threshold shift is the vacuum step of a blank, which is the same stack with a layer of HfO₂, less this stack's.", "check_against_measurements": "This method missed its check: for six elements, differences between mean shifts were 0.32 V off, where 0.25 was allowed and predicting no change gives 0.44. That supports a large change's direction, and not its size. The other quantities are unchecked. No measured shift was compared for B. No measured shift was compared for Ra.", "limits": "There is no silicon channel, gate metal or fixed charge, and the layer was put at the interface by hand. The potentials have no explicit long-range electrostatics. PET-MAD's energies favour large dipoles more than r²SCAN's do, so it probably exaggerates differences between layers. The slab's free faces can set its gap. The melt's height is fixed by an assumed volume for each oxide, which the added thickness mostly repeats.", "note": "This is one small glass. Its step scatters from glass to glass by 0.6 to 1.2 V, depending on the layer, so only the mean of many is a prediction. A state's shares are as the DFT code divides it among the atoms, and another division would give other shares.", "zero_of_the_shifts": "The blank only adds HfO₂ to HfO₂, which should shift nothing, yet its vacuum step lies 0.26 ± 0.05 V from that of the stack with no layer, for an unknown cause. So the zero of these shifts is unsure by about that much, and those from the blank were mostly more negative than the measured ones.", "threshold_shift_of_all_cells_V": {"mean": -0.933, "standard_error": 0.08, "cells": 128, "mean_from_the_stack_with_no_layer": -0.669}, "r2SCAN": {"vacuum_step_hafnia_less_silica_eV": -0.653, "slab_gap_eV": 4.297, "highest_filled_state_shares": {"O": 0.93, "Si": 0.03, "Hf": 0.0, "Ra": 0.01, "B": 0.02}, "lowest_empty_state_shares": {"O": 0.39, "Si": 0.0, "Hf": 0.61, "Ra": 0.0, "B": 0.0}, "threshold_shift_V": -0.896, "largest_force_left_eV_per_angstrom": 0.102, "dopants": {"B": {"effective_coordination_number": 2.91, "oxygen_bond_angstrom": 1.372, "share_of_its_oxygens_on_Si": 0.25, "share_of_its_oxygens_on_Hf": 0.58}, "Ra": {"effective_coordination_number": 5.66, "oxygen_bond_angstrom": 2.788, "share_of_its_oxygens_on_Si": 0.36, "share_of_its_oxygens_on_Hf": 0.59}}, "Si_O_Si_bridges": 45, "oxygens_on_one_Si": 6, "O_O_bonds": 0}, "structure_from_the_learned_potentials": {"cell_angstrom": [10.5, 10.5, 29.0], "elements": "O O Si O O O O O O O Si O O O Si Si O O Si Si O O Si Si O O Si O Si Si O Si Si Si Si Si O Si Si O Si O Si O O O O O Si O O O O O O Si O O O O O O O Si O O Si O O O O O Hf O O Hf O O O O O Hf Hf Hf O Hf O O O O Hf O O O Hf O O Hf Hf O O O O O O O Hf O O O Hf Hf Hf O O O O O O O O Hf O O O Hf Hf Hf O Hf O Hf O O Hf O O O O Hf Hf Hf O O O O Ra B B O O O O Ra O B B Ra O O O Ra", "tags": "010111010010110100001001011111000111000000000101000011110111110111111000211212212211112222212211112211211212211121122121221121121222211211221221111111111111111111", "positions_angstrom": [[8.918, 8.432, 8.194], [3.716, 10.042, 12.501], [9.775, 1.052, 6.961], [7.105, 9.662, 9.583], [8.558, 7.464, 10.586], [5.505, 0.712, 10.908], [4.837, 8.443, 7.792], [0.942, 4.547, 12.009], [6.283, 1.078, 8.408], [0.777, 1.049, 6.373], [6.114, 7.876, 12.7], [5.702, 6.305, 5.364], [9.193, 9.924, 10.666], [4.967, 6.649, 9.79], [7.134, 6.383, 6.236], [4.509, 9.87, 13.965], [3.78, 4.45, 5.109], [2.109, 9.531, 5.248], [1.842, 8.138, 6.09], [5.511, 2.351, 7.763], [5.26, 8.376, 14.0], [2.535, 3.349, 7.063], [4.111, 5.93, 5.76], [8.836, 3.201, 10.165], [6.579, 3.515, 7.54], [3.328, 9.756, 15.11], [0.564, 1.326, 9.727], [3.229, 5.828, 11.588], [9.043, 7.536, 12.144], [8.482, 8.836, 9.688], [4.159, 5.885, 7.384], [8.142, 3.76, 7.262], [2.794, 3.078, 8.632], [10.295, 10.081, 11.866], [2.382, 4.456, 11.295], [9.928, 4.621, 12.605], [8.94, 2.442, 6.661], [2.239, 0.499, 5.947], [9.228, 8.556, 6.604], [8.087, 7.658, 5.834], [5.133, 6.892, 8.227], [8.111, 5.044, 6.237], [3.501, 2.99, 5.798], [4.367, 2.756, 8.831], [4.866, 2.257, 6.288], [10.33, 2.612, 10.374], [2.849, 6.98, 5.441], [5.206, 4.261, 10.915], [3.508, 9.333, 8.122], [3.264, 0.193, 7.228], [6.653, 6.576, 7.778], [2.259, 8.384, 7.659], [7.718, 8.073, 12.974], [9.827, 3.944, 14.069], [3.306, 3.279, 12.008], [4.526, 9.906, 11.092], [0.204, 7.961, 6.146], [2.322, 4.238, 9.679], [7.763, 1.943, 10.351], [5.748, 6.341, 12.359], [5.566, 8.699, 11.428], [0.955, 0.256, 10.898], [8.663, 4.085, 8.773], [6.76, 0.722, 9.874], [3.642, 9.669, 9.736], [8.772, 4.073, 11.554], [4.808, 5.808, 11.139], [1.946, 1.763, 9.058], [9.519, 6.171, 12.818], [9.102, 10.183, 6.352], [2.8, 1.732, 5.016], [9.939, 0.973, 8.581], [10.313, 7.942, 23.558], [5.084, 7.793, 19.748], [0.141, 2.078, 18.828], [6.812, 2.694, 23.56], [2.809, 7.533, 18.018], [1.566, 3.988, 23.932], [3.313, 1.219, 22.17], [6.306, 9.868, 18.092], [10.311, 9.194, 21.974], [3.313, 2.693, 23.558], [4.937, 0.987, 18.585], [10.314, 8.718, 19.849], [2.99, 2.08, 19.0], [8.569, 6.376, 18.325], [8.563, 1.549, 23.984], [3.313, 6.47, 22.172], [6.814, 6.469, 22.172], [8.561, 9.238, 23.932], [8.563, 5.357, 22.459], [8.264, 10.238, 16.789], [10.314, 6.472, 22.168], [1.562, 1.547, 23.982], [3.519, 3.867, 19.815], [5.074, 5.086, 20.403], [4.1, 0.963, 16.634], [10.105, 3.725, 19.914], [3.313, 7.943, 23.559], [5.062, 1.547, 23.984], [8.438, 7.79, 19.889], [1.448, 7.498, 20.166], [10.312, 1.22, 22.171], [5.269, 2.684, 19.657], [10.349, 10.08, 18.31], [5.063, 6.797, 23.984], [9.917, 4.483, 16.076], [6.812, 9.193, 21.975], [10.312, 3.944, 21.978], [8.601, 5.156, 20.319], [6.687, 8.928, 19.944], [8.802, 1.083, 18.486], [6.814, 7.942, 23.559], [3.304, 4.881, 18.15], [8.74, 2.75, 16.726], [5.059, 3.988, 23.932], [8.559, 3.989, 23.934], [3.405, 10.033, 18.598], [6.813, 1.22, 22.172], [5.297, 10.481, 20.349], [8.565, 6.797, 23.984], [5.063, 0.107, 22.459], [8.46, 10.394, 20.134], [1.526, 4.707, 20.115], [3.312, 3.943, 21.974], [1.643, 0.664, 18.571], [6.779, 4.005, 19.853], [1.562, 0.107, 22.457], [10.048, 4.808, 18.236], [5.062, 5.357, 22.46], [5.062, 9.237, 23.932], [8.561, 0.108, 22.459], [6.812, 3.942, 21.976], [10.386, 7.41, 18.16], [3.192, 8.517, 19.856], [1.561, 9.238, 23.93], [1.197, 5.343, 16.354], [8.364, 2.635, 19.802], [3.313, 9.192, 21.975], [10.313, 2.693, 23.56], [1.546, 6.025, 18.294], [1.562, 5.358, 22.46], [1.562, 6.797, 23.984], [8.802, 5.999, 16.248], [10.371, 8.483, 12.346], [6.842, 1.879, 17.774], [4.098, 2.981, 14.967], [4.735, 3.421, 11.926], [7.367, 9.372, 17.314], [5.529, 0.529, 14.229], [6.538, 3.245, 15.798], [7.496, 8.011, 17.408], [1.488, 10.153, 20.328], [5.018, 6.682, 16.994], [5.499, 2.97, 12.888], [3.095, 0.165, 16.14], [7.312, 2.686, 16.728], [7.738, 1.75, 13.653], [6.901, 5.204, 18.273], [1.79, 0.316, 16.531], [9.912, 0.372, 13.172], [10.386, 8.805, 15.7]]}, "structure_after_r2SCAN": {"cell_angstrom": [10.5, 10.5, 29.0], "elements": "O O Si O O O O O O O Si O O O Si Si O O Si Si O O Si Si O O Si O Si Si O Si Si Si Si Si O Si Si O Si O Si O O O O O Si O O O O O O Si O O O O O O O Si O O Si O O O O O Hf O O Hf O O O O O Hf Hf Hf O Hf O O O O Hf O O O Hf O O Hf Hf O O O O O O O Hf O O O Hf Hf Hf O O O O O O O O Hf O O O Hf Hf Hf O Hf O Hf O O Hf O O O O Hf Hf Hf O O O O Ra B B O O O O Ra O B B Ra O O O Ra", "tags": "010111010010110100001001011111000111000000000101000011110111110111111000211212212211112222212211112211211212211121122121221121121222211211221221111111111111111111", "positions_angstrom": [[8.918, 8.432, 8.194], [3.564, 10.059, 12.437], [9.775, 1.052, 6.961], [7.042, 9.65, 9.574], [8.444, 7.473, 10.582], [5.449, 0.722, 10.887], [4.837, 8.443, 7.792], [0.785, 4.72, 11.852], [6.283, 1.078, 8.408], [0.777, 1.049, 6.373], [5.967, 7.929, 12.728], [5.702, 6.305, 5.364], [9.161, 9.925, 10.597], [4.958, 6.726, 9.788], [7.134, 6.383, 6.236], [4.288, 9.926, 13.939], [3.78, 4.45, 5.109], [2.109, 9.531, 5.248], [1.842, 8.138, 6.09], [5.511, 2.351, 7.763], [5.084, 8.44, 13.996], [2.535, 3.349, 7.063], [4.111, 5.93, 5.76], [8.795, 3.185, 10.155], [6.579, 3.515, 7.54], [3.047, 9.765, 15.005], [0.546, 1.335, 9.747], [3.093, 5.952, 11.472], [8.895, 7.571, 12.146], [8.418, 8.829, 9.671], [4.159, 5.885, 7.384], [8.142, 3.76, 7.262], [2.794, 3.078, 8.632], [10.195, 10.103, 11.853], [2.24, 4.58, 11.178], [9.798, 4.677, 12.522], [8.94, 2.442, 6.661], [2.239, 0.499, 5.947], [9.228, 8.556, 6.604], [8.087, 7.658, 5.834], [5.133, 6.892, 8.227], [8.111, 5.044, 6.237], [3.501, 2.99, 5.798], [4.367, 2.756, 8.831], [4.866, 2.257, 6.288], [10.299, 2.62, 10.376], [2.849, 6.98, 5.441], [5.047, 4.347, 10.84], [3.508, 9.333, 8.122], [3.264, 0.193, 7.228], [6.653, 6.576, 7.778], [2.259, 8.384, 7.659], [7.574, 8.122, 12.975], [9.723, 3.923, 13.935], [3.119, 3.394, 11.908], [4.444, 9.943, 11.085], [0.204, 7.961, 6.146], [2.257, 4.3, 9.568], [7.738, 1.924, 10.342], [5.583, 6.392, 12.383], [5.476, 8.739, 11.432], [0.897, 0.262, 10.921], [8.663, 4.085, 8.773], [6.72, 0.716, 9.883], [3.592, 9.683, 9.715], [8.661, 4.104, 11.484], [4.693, 5.885, 11.117], [1.942, 1.777, 9.091], [9.323, 6.193, 12.81], [9.102, 10.183, 6.352], [2.8, 1.732, 5.016], [9.939, 0.973, 8.581], [9.849, 7.983, 23.291], [4.644, 7.884, 19.453], [-0.294, 2.189, 18.569], [6.349, 2.735, 23.293], [2.364, 7.646, 17.773], [1.102, 4.028, 23.665], [2.849, 1.26, 21.904], [5.856, 10.008, 17.836], [9.847, 9.234, 21.707], [2.849, 2.734, 23.291], [4.493, 1.089, 18.349], [9.859, 8.82, 19.573], [2.517, 2.18, 18.774], [8.114, 6.494, 18.049], [8.099, 1.589, 23.718], [2.849, 6.511, 21.906], [6.35, 6.51, 21.905], [8.098, 9.278, 23.665], [8.099, 5.398, 22.192], [7.812, 10.365, 16.523], [9.85, 6.512, 21.902], [1.098, 1.587, 23.716], [3.054, 3.969, 19.545], [4.627, 5.163, 20.139], [3.682, 1.095, 16.436], [9.656, 3.822, 19.653], [2.849, 7.984, 23.292], [4.599, 1.588, 23.717], [7.983, 7.875, 19.642], [1.0, 7.6, 19.915], [9.848, 1.261, 21.905], [4.797, 2.791, 19.388], [9.912, 10.191, 18.036], [4.6, 6.838, 23.717], [9.52, 4.619, 15.885], [6.348, 9.233, 21.709], [9.848, 3.985, 21.711], [8.145, 5.231, 20.066], [6.241, 9.006, 19.657], [8.37, 1.2, 18.225], [6.35, 7.983, 23.292], [2.834, 4.976, 17.885], [8.351, 2.835, 16.527], [4.595, 4.028, 23.666], [8.096, 4.03, 23.667], [2.952, 10.143, 18.346], [6.349, 1.261, 21.905], [4.831, 10.545, 20.098], [8.101, 6.837, 23.718], [4.599, 0.147, 22.192], [8.019, 10.473, 19.876], [1.07, 4.817, 19.889], [2.849, 3.984, 21.707], [1.196, 0.768, 18.305], [6.326, 4.087, 19.572], [1.098, 0.148, 22.19], [9.609, 4.923, 17.991], [4.599, 5.398, 22.193], [4.598, 9.278, 23.666], [8.098, 0.149, 22.192], [6.349, 3.983, 21.709], [9.93, 7.522, 17.925], [2.755, 8.612, 19.574], [1.097, 9.278, 23.663], [0.737, 5.566, 16.115], [7.933, 2.723, 19.566], [2.849, 9.232, 21.708], [9.849, 2.734, 23.293], [1.11, 6.149, 18.06], [1.098, 5.398, 22.193], [1.098, 6.838, 23.717], [8.381, 6.116, 15.985], [10.226, 8.504, 12.348], [6.414, 2.044, 17.568], [3.77, 3.083, 14.789], [4.557, 3.483, 11.826], [6.919, 9.513, 17.06], [5.267, 0.603, 14.217], [6.198, 3.438, 15.595], [7.03, 8.145, 17.183], [1.027, 10.242, 20.063], [4.598, 6.796, 16.751], [5.308, 2.982, 12.752], [2.724, 0.235, 15.954], [6.916, 2.845, 16.535], [7.505, 1.86, 13.623], [6.477, 5.302, 18.017], [1.404, 0.399, 16.273], [9.751, 0.41, 13.119], [10.016, 8.918, 15.512]]}, "run_times": ["melt and quench of 2 cells with the learned potential PET-MAD, 64 runs (162 atoms): 3,363 to 5,382 s each on 4 vCPUs (AMD EPYC).", "r²SCAN relaxation, 128 runs (162 atoms): 277 to 1,927 s each on 16 vCPUs (AMD EPYC, Intel Xeon).", "HSE06 single point, 4 runs (162 atoms): 402 to 919 s each on 16 vCPUs (AMD EPYC, Intel Xeon)."]}